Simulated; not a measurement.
{"formula": "Pb2ZrTiO6", "space_group": "P4mm", "property": "Raman spectrum", "method": {"name": "harmonic modes at Γ, from force constants, Born charges and Raman tensors by perturbation theory in r²SCAN, with Placzek's formula for a powder's areas at 532 nm and 300 K, off resonance", "program": "The DFT code, with our own scripts for the modes, their symmetries and their areas", "known_error": "In our tests on 40 insulators, half of 110 measured Raman lines were met within 1.4%, and nine in ten within 7%; the line of largest area was the one that is measured strongest in 8 of 10 crystals (whose spectra we took from memory), and no efficiency was set against a measured one."}, "notes": ["Strongest means of largest area. Widths aren't calculated, and a narrow line may stand taller.", "Only a few kinds of bond are examined in naming a mode's motion, so it may also stretch others.", "The vibrations are calculated without spin–orbit coupling, which can shift them with such heavy atoms.", "The remaining notes are on the crystal's structure and ground state.", "The gap in r²SCAN is typically 20 to 30% too narrow, by our tests.", "With spin–orbit coupling a gap in r²SCAN is usually too narrow, so it needn't be nearer the real one than the gap without."], "values": {"lines_allowed_by_symmetry": 18, "strongest_line_cm-1": 51, "strongest_line_percent_of_area": 28, "strongest_line_efficiency_1e-9_per_cm_per_sr": 900, "total_efficiency_1e-9_per_cm_per_sr": 3200, "lines": [{"frequency_cm-1": 43, "symmetry": "E", "area_percent_of_strongest": null, "kinetic_energy_and_motion": "Pb 93%"}, {"frequency_cm-1": 51, "symmetry": "E", "area_percent_of_strongest": 100, "kinetic_energy_and_motion": "O 47%, Pb 34%"}, {"frequency_cm-1": 79, "symmetry": "B1", "area_percent_of_strongest": "<1", "kinetic_energy_and_motion": "Pb 100%"}, {"frequency_cm-1": 153, "symmetry": "A1", "area_percent_of_strongest": 49, "kinetic_energy_and_motion": "Pb 36%, Zr 32%, O 25%"}, {"frequency_cm-1": 193, "symmetry": "E", "area_percent_of_strongest": 1, "kinetic_energy_and_motion": "O 88%"}, {"frequency_cm-1": 194, "symmetry": "A1", "area_percent_of_strongest": 16, "kinetic_energy_and_motion": "Zr 43%, Ti 30%, O 27%"}, {"frequency_cm-1": 220, "symmetry": "E", "area_percent_of_strongest": 35, "kinetic_energy_and_motion": "Zr 44%, O 42%"}, {"frequency_cm-1": 248, "symmetry": "E", "area_percent_of_strongest": 21, "kinetic_energy_and_motion": "O 99%"}, {"frequency_cm-1": 279, "symmetry": "B2", "area_percent_of_strongest": 32, "kinetic_energy_and_motion": "O 100%; bends TiO₅ groups"}, {"frequency_cm-1": 292, "symmetry": "E", "area_percent_of_strongest": 5, "kinetic_energy_and_motion": "O 93%; bends TiO₅ groups"}, {"frequency_cm-1": 355, "symmetry": "A1", "area_percent_of_strongest": 1, "kinetic_energy_and_motion": "O 62%, Ti 34%; bends TiO₅ groups"}, {"frequency_cm-1": 376, "symmetry": "E", "area_percent_of_strongest": 8, "kinetic_energy_and_motion": "Ti 62%, Zr 18%, O 16%"}, {"frequency_cm-1": 449, "symmetry": "B1", "area_percent_of_strongest": "<1", "kinetic_energy_and_motion": "O 100%; bends TiO₅ groups"}, {"frequency_cm-1": 505, "symmetry": "B2", "area_percent_of_strongest": 1, "kinetic_energy_and_motion": "O 100%; stretches Ti–O antisymmetrically"}, {"frequency_cm-1": 521, "symmetry": "E", "area_percent_of_strongest": 46, "kinetic_energy_and_motion": "O 97%; stretches Ti–O antisymmetrically"}, {"frequency_cm-1": 535, "symmetry": "A1", "area_percent_of_strongest": 15, "kinetic_energy_and_motion": "O 94%; stretches Zr–O"}, {"frequency_cm-1": 711, "symmetry": "A1", "area_percent_of_strongest": 12, "kinetic_energy_and_motion": "O 79%, Ti 21%; stretches Ti–O antisymmetrically"}, {"frequency_cm-1": 770, "symmetry": "A1", "area_percent_of_strongest": 10, "kinetic_energy_and_motion": "O 99%; stretches Ti–O symmetrically"}], "optical_modes_by_where_symmetry_allows_them": {"Raman": "2B1 + 2B2", "Raman and infrared": "6A1 + 8E", "neither Raman nor infrared": "A2"}, "mean_electronic_permittivity": 5.78}, "measured": ["Measured on PbZr0.5Ti0.5O3 (perovskite, P4mm): electronic permittivity 5.64 (film, spectroscopic ellipsometry)."], "structure": {"cell": {"a": 5.646, "c": 4.324}, "sites": [["Pb", "2c", 0.5, 0, 0], ["Zr", "1a", 0, 0, 0.4384], ["Ti", "1b", 0.5, 0.5, 0.4486], ["O", "1a", 0, 0, 0.8948], ["O", "1b", 0.5, 0.5, 0.8516], ["O", "4d", 0.2584, 0.2584, 0.3537]], "relaxed_in": "r²SCAN", "starting_structure": "a calculated one from the Materials Project"}, "ground_state": {"method": "r²SCAN", "program": "dft", "energy_above_hull_meV_per_atom": 21, "magnetic_order": "none"}, "notes_on_the_results": {"notes": ["Its lines under 50 cm⁻¹ aren't counted among the strongest, in the shares or in the efficiencies. They lie close to the laser's own line, and their areas go nearly as the inverse square of an unsure frequency. As calculated, and in percent of the strongest line above 50 cm⁻¹, the area is 5 at 43 cm⁻¹.", "For the three strongest lines above 50 cm⁻¹, the sites with at least 15% of the kinetic energy are: Pb (34%) and O3 (24%) in the E line at 51 cm⁻¹; Pb (36%) and Zr (32%) in the A1 line at 153 cm⁻¹; O3 (95%) in the E line at 521 cm⁻¹. An element's sites are numbered in the structure's order.", "Polar modes are given at their transverse frequencies, with only the Raman area that is scattered within about 15 cm⁻¹ of those. Their longitudinal and oblique waves scatter at other frequencies, up to 808 cm⁻¹, and are left out of the lines, the total and the shares.", "A separate calculation of its harmonic spectrum, by frozen waves, found no imaginary mode at its own wavevectors."]}, "run_times": {"this_property": ["r²SCAN DFPT Γ-point phonons, permittivity and Born charges with their ground state (10 atoms, 72 k-points, further k-points of its own for the field's response): 61 s on 4 vCPUs (Intel Xeon 6975P-C).", "r²SCAN DFPT Γ-point phonons with their ground state (10 atoms, 250 k-points): 62 s on 4 vCPUs (Intel Xeon 6975P-C).", "r²SCAN DFPT Raman tensors and χ⁽²⁾ with their ground state (10 atoms, 36 k-points, 175-point k-mesh for the density and further k-points of its own for the field's response): 34 s on 16 vCPUs (AMD EPYC).", "Together these used 17 vCPU-minutes."]}}